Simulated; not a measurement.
{"material": "amorphous SiO₂/largely crystalline HfO₂ with an oxide layer of 50% La and 50% Nb, at 10.9×10¹⁴ cations/cm²", "family": "thinner and thicker dipole layers between amorphous silica and largely crystalline hafnia", "design": {"dopant": "La", "codopant": "Nb", "share": 50, "cations": 12}, "added_cations_1e14_per_cm2": {"La": 5.44, "Nb": 5.44}, "method": "Learned potentials made this structure. NEP89 quenched the two films, and PET-MAD relaxed them, and then, with every mass set to 25 u, melted the middle of the stack at 5000 K, held it at 3200 K for 4.5 ps, cooled it to 1400 K in 9 ps and then to 100 K, and relaxed it. r²SCAN at 500 eV (PAW, Γ point, dipole correction) then relaxed it for up to 12 steps, towards 0.12 eV/Å. Atoms tagged 0 stayed where the potentials put them, and those tagged 2 moved as one body. The undoped stacks' and crystalline oxides' values were calculated beforehand in the DFT code, with the same PAW files. A threshold shift is the vacuum step of a blank, which is the same stack with a layer of HfO₂, less this stack's. The blank's layer has as many cations as this one. What HSE06 adds to the blank is taken from a blank with eight. No cell was tested for whether bonds still join the silica to the hafnia.", "check_against_measurements": "At this dose the method failed its check. With La, Al and Y, mean shifts from the blank were 0.37 V off, where predicting no shift gives 0.29, though the three came out in the measured order. From the stack with no layer, which wasn't the check's zero, they were 0.20 V off. The measured values were interpolated or scaled from other doses, and the other elements and quantities are unchecked at this one. Measured with La alone, in other stacks: −55 mV for each 10¹⁴/cm² (Suarez-Segovia et al., IEEE Electron Device Letters), and −0.35 V from a cap of unknown dose (Sato et al., VLSI Symposium 2008). No measured shift was compared for Nb.", "limits": "There is no silicon channel, gate metal or fixed charge, and the layer was put at the interface by hand. The potentials have no explicit long-range electrostatics. PET-MAD's energies favour large dipoles more than r²SCAN's do, so it probably exaggerates differences between layers. The slab's free faces can set its gap. The melt's height is fixed by an assumed volume for each oxide, which the added thickness mostly repeats.", "note": "This is one small glass. Its step scatters from glass to glass by 0.6 to 1.2 V, depending on the layer, so only the mean of many is a prediction. A state's shares are as the DFT code divides it among the atoms, and another division would give other shares.", "zero_of_the_shifts": "The blank only adds HfO₂ to HfO₂, which should shift nothing, yet its vacuum step lies 0.41 ± 0.05 V from that of the stack with no layer, for an unknown cause. So the zero of these shifts is unsure by about that much, and those from the blank were mostly more negative than the measured ones.", "threshold_shift_of_all_cells_V": {"mean": -0.447, "standard_error": 0.075, "cells": 128, "mean_from_the_stack_with_no_layer": -0.037}, "r2SCAN": {"vacuum_step_hafnia_less_silica_eV": -0.982, "slab_gap_eV": 3.459, "highest_filled_state_shares": {"Si": 0.0, "O": 0.95, "Hf": 0.05, "Nb": 0.0, "La": 0.0}, "lowest_empty_state_shares": {"Si": 0.0, "O": 0.33, "Hf": 0.06, "Nb": 0.59, "La": 0.01}, "threshold_shift_V": -1.268, "largest_force_left_eV_per_angstrom": 0.434, "dopants": {"La": {"effective_coordination_number": 5.67, "oxygen_bond_angstrom": 2.45, "share_of_its_oxygens_on_Si": 0.32, "share_of_its_oxygens_on_Hf": 0.32}, "Nb": {"effective_coordination_number": 4.37, "oxygen_bond_angstrom": 1.895, "share_of_its_oxygens_on_Si": 0.04, "share_of_its_oxygens_on_Hf": 0.61}}, "Si_O_Si_bridges": 44, "oxygens_on_one_Si": 8, "O_O_bonds": 0}, "structure_from_the_learned_potentials": {"cell_angstrom": [10.5, 10.5, 31.0], "elements": "Si O O O O Si Si O O O Si O Si O O Si Si O Si Si O O O O O O O Si O O Si O O O O O O O Si O Si Si O O Si O Si O O O O Si O O O O Si O O O Si O O Si O O Si O O Si Si Si O Hf Hf O O O O O O O O Hf O Hf O O O O O Hf O Hf O Hf O O O O O Hf Hf O O Hf Hf O O O O O Hf Hf O O O O Hf Hf O O O O Hf Hf O O O O Hf Hf O O Hf Hf O Hf Hf O O O Hf O Nb Nb La La O O Nb La O La O O O O O O O O O O O O La O Nb Nb O O O La O O O Nb O O", "tags": "000001011011011100101010101100101100001101100101011011011110000110100100221222121111112221212121122121112212111222111122122112111222222112212211111111111111111111111111111111111111", "positions_angstrom": [[2.89, 8.423, 5.671], [7.888, 6.806, 6.019], [8.286, 2.009, 6.998], [9.665, 8.575, 5.523], [4.387, 8.602, 5.096], [9.077, 4.778, 12.457], [6.776, 9.222, 8.553], [4.329, 3.632, 9.531], [2.26, 4.85, 14.007], [8.072, 8.752, 7.689], [10.15, 8.478, 10.993], [10.22, 7.066, 10.167], [1.938, 3.24, 6.738], [4.771, 10.045, 11.33], [7.682, 6.633, 10.341], [9.066, 5.962, 9.785], [1.843, 8.073, 8.212], [3.144, 2.26, 6.259], [7.657, 7.235, 11.858], [1.388, 6.0, 6.213], [2.124, 3.063, 10.885], [4.971, 0.527, 5.506], [4.113, 7.424, 11.222], [1.742, 9.541, 5.314], [9.308, 4.724, 10.831], [8.966, 5.626, 8.208], [10.048, 9.61, 9.885], [1.073, 8.999, 13.71], [0.643, 9.047, 7.671], [0.4, 2.81, 6.434], [9.247, 0.505, 9.614], [2.182, 4.626, 5.975], [1.809, 6.417, 11.882], [8.835, 8.362, 11.966], [7.006, 9.18, 5.261], [5.868, 2.868, 5.95], [1.496, 6.551, 7.744], [10.315, 5.756, 5.916], [2.731, 6.836, 10.662], [6.002, 8.436, 9.692], [8.16, 8.385, 6.094], [5.428, 1.036, 11.817], [5.908, 1.87, 10.496], [10.125, 0.452, 6.043], [8.85, 5.644, 6.584], [2.814, 5.53, 9.776], [0.329, 9.528, 6.133], [2.162, 8.111, 9.781], [4.987, 1.571, 8.01], [7.666, 0.033, 9.243], [1.381, 7.437, 14.137], [9.874, 1.693, 7.015], [9.354, 1.278, 11.016], [4.134, 1.584, 12.624], [2.157, 7.042, 5.236], [6.588, 0.751, 12.884], [5.265, 8.522, 11.121], [8.521, 3.46, 13.146], [2.348, 9.976, 13.804], [5.635, 9.435, 7.426], [4.702, 1.822, 6.417], [6.578, 3.609, 8.312], [3.113, 8.473, 7.288], [1.351, 6.017, 13.351], [0.538, 3.537, 16.036], [1.97, 3.516, 8.323], [2.75, 3.907, 9.689], [10.328, 1.296, 8.5], [8.047, 4.34, 6.12], [5.503, 2.652, 9.124], [7.188, 3.207, 6.842], [5.518, 9.542, 5.812], [3.399, 2.248, 24.076], [10.398, 0.777, 25.47], [1.627, 7.977, 20.417], [6.894, 2.247, 24.081], [5.143, 4.735, 25.846], [5.149, 7.176, 25.897], [7.027, 8.443, 20.306], [5.15, 9.984, 25.843], [8.477, 6.654, 18.856], [3.344, 3.772, 20.064], [8.765, 8.992, 22.185], [4.991, 7.622, 20.437], [6.724, 1.154, 21.145], [10.173, 4.788, 21.711], [10.395, 4.775, 23.889], [10.393, 7.499, 24.084], [10.404, 10.026, 23.885], [3.096, 6.668, 20.919], [1.651, 9.982, 25.84], [10.305, 0.17, 18.594], [3.396, 4.776, 23.891], [3.589, 4.846, 21.706], [10.396, 2.25, 24.083], [10.17, 3.563, 17.883], [3.24, 1.308, 19.346], [3.396, 7.496, 24.087], [8.644, 4.735, 25.845], [8.572, 3.475, 22.2], [6.901, 7.495, 24.078], [7.896, 2.112, 19.91], [6.936, 5.461, 18.173], [0.914, 2.035, 18.539], [1.65, 1.923, 25.893], [3.399, 0.777, 25.468], [1.752, 2.557, 20.304], [8.642, 7.179, 25.904], [1.354, 10.15, 19.993], [4.73, 8.143, 15.233], [7.044, 4.035, 19.817], [3.402, 10.021, 23.886], [6.897, 6.029, 25.473], [8.645, 3.365, 24.372], [5.144, 3.572, 22.268], [8.385, 6.038, 21.661], [1.417, 8.79, 22.221], [1.321, 1.468, 21.894], [6.895, 0.779, 25.472], [8.646, 8.615, 24.369], [5.282, 8.806, 22.178], [1.644, 4.731, 25.845], [8.65, 9.988, 25.837], [5.989, 1.929, 15.938], [6.838, 4.598, 21.815], [1.646, 8.612, 24.369], [5.565, 4.508, 17.026], [7.02, 9.999, 15.604], [1.904, 7.811, 18.358], [5.144, 1.928, 25.899], [5.146, 3.367, 24.371], [5.149, 8.613, 24.37], [1.64, 7.174, 25.899], [6.897, 10.025, 23.888], [10.392, 6.027, 25.475], [6.924, 9.856, 21.826], [1.612, 4.087, 22.011], [1.647, 3.365, 24.369], [3.394, 6.027, 25.476], [5.313, 5.399, 14.403], [8.644, 1.928, 25.898], [6.898, 4.773, 23.89], [0.208, 10.386, 21.807], [10.145, 3.606, 20.066], [2.908, 10.181, 18.474], [7.539, 0.93, 16.72], [4.632, 0.045, 14.826], [4.544, 2.558, 17.781], [1.365, 10.191, 17.388], [8.83, 9.903, 17.419], [1.777, 3.139, 14.753], [7.115, 3.932, 15.136], [6.604, 1.47, 18.448], [8.695, 8.21, 15.896], [10.048, 8.718, 19.746], [6.947, 6.566, 16.325], [9.004, 1.815, 18.127], [8.41, 4.308, 17.219], [7.966, 5.981, 12.84], [3.632, 8.946, 19.772], [5.483, 6.716, 18.748], [8.546, 1.895, 15.491], [0.931, 2.034, 13.523], [10.165, 9.488, 14.351], [5.42, 5.985, 21.544], [1.078, 4.997, 18.309], [2.059, 1.007, 11.742], [0.808, 9.005, 12.025], [1.537, 6.411, 17.238], [8.777, 7.531, 20.428], [4.182, 0.056, 17.183], [0.005, 6.817, 16.341], [0.195, 6.547, 20.852], [8.895, 1.02, 13.257], [9.366, 0.733, 20.469], [10.381, 5.352, 13.238], [3.171, 2.325, 15.578], [4.997, 6.447, 15.814], [6.324, 8.033, 12.254], [3.169, 5.98, 16.405]]}, "structure_after_r2SCAN": {"cell_angstrom": [10.5, 10.5, 31.0], "elements": "Si O O O O Si Si O O O Si O Si O O Si Si O Si Si O O O O O O O Si O O Si O O O O O O O Si O Si Si O O Si O Si O O O O Si O O O O Si O O O Si O O Si O O Si O O Si Si Si O Hf Hf O O O O O O O O Hf O Hf O O O O O Hf O Hf O Hf O O O O O Hf Hf O O Hf Hf O O O O O Hf Hf O O O O Hf Hf O O O O Hf Hf O O O O Hf Hf O O Hf Hf O Hf Hf O O O Hf O Nb Nb La La O O Nb La O La O O O O O O O O O O O O La O Nb Nb O O O La O O O Nb O O", "tags": "000001011011011100101010101100101100001101100101011011011110000110100100221222121111112221212121122121112212111222111122122112111222222112212211111111111111111111111111111111111111", "positions_angstrom": [[2.89, 8.423, 5.671], [7.888, 6.806, 6.019], [8.286, 2.009, 6.998], [9.665, 8.575, 5.523], [4.387, 8.602, 5.096], [8.98, 4.812, 12.429], [6.776, 9.222, 8.553], [4.3, 3.665, 9.503], [2.057, 5.015, 14.224], [8.072, 8.752, 7.689], [10.086, 8.491, 10.973], [10.192, 7.05, 10.2], [1.938, 3.24, 6.738], [4.717, 10.059, 11.253], [7.642, 6.648, 10.308], [9.029, 5.965, 9.784], [1.843, 8.073, 8.212], [3.144, 2.26, 6.259], [7.591, 7.269, 11.819], [1.388, 6.0, 6.213], [2.054, 3.141, 10.884], [4.971, 0.527, 5.506], [4.095, 7.424, 11.172], [1.742, 9.541, 5.314], [9.222, 4.708, 10.81], [8.966, 5.626, 8.208], [10.028, 9.591, 9.834], [0.859, 9.112, 13.721], [0.643, 9.047, 7.671], [0.4, 2.81, 6.434], [9.246, 0.5, 9.621], [2.182, 4.626, 5.975], [1.83, 6.491, 11.977], [8.748, 8.408, 11.899], [7.006, 9.18, 5.261], [5.868, 2.868, 5.95], [1.496, 6.551, 7.744], [10.315, 5.756, 5.916], [2.682, 6.859, 10.694], [5.995, 8.442, 9.681], [8.16, 8.385, 6.094], [5.284, 1.056, 11.76], [5.857, 1.899, 10.484], [10.125, 0.452, 6.043], [8.85, 5.644, 6.584], [2.741, 5.555, 9.805], [0.329, 9.528, 6.133], [2.108, 8.119, 9.79], [4.987, 1.571, 8.01], [7.661, 0.045, 9.242], [1.187, 7.56, 14.177], [9.874, 1.693, 7.015], [9.416, 1.24, 11.04], [3.95, 1.588, 12.501], [2.157, 7.042, 5.236], [6.398, 0.829, 12.888], [5.222, 8.542, 11.092], [8.364, 3.523, 13.114], [2.095, 10.137, 13.818], [5.635, 9.435, 7.426], [4.702, 1.822, 6.417], [6.578, 3.609, 8.312], [3.113, 8.473, 7.288], [1.224, 6.129, 13.403], [0.264, 3.58, 16.098], [1.97, 3.516, 8.323], [2.722, 3.943, 9.688], [10.328, 1.296, 8.5], [8.047, 4.34, 6.12], [5.476, 2.677, 9.112], [7.188, 3.207, 6.842], [5.518, 9.542, 5.812], [2.802, 2.627, 23.973], [9.801, 1.156, 25.366], [1.097, 8.33, 20.283], [6.297, 2.626, 23.978], [4.547, 5.114, 25.743], [4.552, 7.555, 25.794], [6.488, 8.859, 20.22], [4.553, 10.363, 25.739], [8.044, 7.243, 18.644], [2.952, 4.01, 20.044], [8.158, 9.386, 22.116], [4.463, 7.935, 20.424], [6.327, 1.598, 21.055], [9.608, 5.129, 21.53], [9.798, 5.154, 23.786], [9.796, 7.878, 23.981], [9.807, 10.405, 23.782], [2.518, 6.97, 20.776], [1.054, 10.36, 25.737], [9.942, 0.618, 18.618], [2.799, 5.155, 23.787], [2.99, 5.192, 21.621], [9.8, 2.629, 23.98], [9.805, 3.987, 17.878], [3.105, 1.5, 19.264], [2.8, 7.875, 23.983], [8.047, 5.114, 25.742], [7.986, 3.88, 22.097], [6.304, 7.874, 23.975], [7.546, 2.586, 19.845], [6.552, 5.802, 18.107], [0.514, 2.55, 18.877], [1.054, 2.302, 25.789], [2.802, 1.156, 25.364], [1.688, 2.505, 20.413], [8.046, 7.558, 25.801], [1.023, 10.601, 19.936], [4.494, 8.376, 14.823], [6.388, 4.378, 19.705], [2.806, 10.4, 23.782], [6.3, 6.408, 25.37], [8.048, 3.744, 24.268], [4.566, 3.92, 22.178], [7.776, 6.436, 21.455], [0.876, 9.083, 22.111], [0.851, 1.678, 22.029], [6.299, 1.158, 25.369], [8.049, 8.994, 24.266], [4.68, 9.245, 22.046], [1.047, 5.11, 25.742], [8.054, 10.367, 25.734], [5.717, 2.205, 15.856], [6.224, 4.962, 21.697], [1.049, 8.991, 24.266], [5.238, 4.858, 16.916], [6.767, 10.215, 15.623], [1.002, 8.26, 18.155], [4.548, 2.307, 25.796], [4.549, 3.746, 24.268], [4.553, 8.992, 24.267], [1.044, 7.552, 25.795], [6.3, 10.404, 23.785], [9.795, 6.406, 25.371], [6.35, 10.289, 21.722], [1.018, 4.336, 21.829], [1.05, 3.744, 24.266], [2.797, 6.406, 25.373], [5.068, 5.578, 14.276], [8.048, 2.307, 25.795], [6.301, 5.152, 23.787], [-0.347, 10.684, 21.75], [9.119, 4.204, 19.818], [2.538, 10.473, 18.308], [7.257, 1.197, 16.686], [4.408, 0.276, 14.723], [4.3, 2.882, 17.709], [0.984, 10.834, 17.317], [8.516, 10.238, 17.495], [1.48, 3.256, 14.786], [6.865, 4.173, 15.043], [6.313, 1.793, 18.357], [8.414, 8.426, 16.104], [9.585, 9.257, 19.924], [6.527, 6.979, 16.284], [8.696, 2.2, 18.032], [8.058, 4.685, 17.119], [7.88, 6.019, 12.809], [3.064, 9.053, 19.482], [5.149, 6.947, 18.884], [8.283, 2.102, 15.439], [0.669, 2.175, 13.503], [9.941, 9.582, 14.353], [4.795, 6.376, 21.638], [0.811, 5.349, 18.247], [1.769, 1.11, 11.727], [0.694, 9.034, 12.036], [1.14, 6.745, 17.111], [8.236, 7.961, 20.332], [3.855, 0.209, 17.062], [-0.41, 6.721, 16.131], [-0.374, 6.91, 20.71], [8.688, 1.097, 13.288], [8.961, 1.219, 20.435], [10.304, 5.386, 13.169], [2.905, 2.473, 15.576], [4.68, 6.749, 15.583], [6.265, 8.061, 12.234], [2.921, 6.585, 16.468]]}, "run_times": ["melt and quench of 2 cells with the learned potential PET-MAD, 64 runs (180 atoms): 2,250 to 5,180 s each on 4 vCPUs (AMD EPYC, Intel Xeon).", "r²SCAN relaxation, 128 runs (180 atoms): 137 to 967 s each on 16 vCPUs (AMD EPYC, Intel Xeon).", "HSE06 single point, 4 runs (180 atoms): 591 to 1,078 s each on 16 vCPUs (AMD EPYC, Intel Xeon)."]}